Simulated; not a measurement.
{"formula": "ThRh2Si2", "space_group": "I4/mmm", "property": "relaxed structure and formation energy", "method": {"name": "r²SCAN", "program": "our DFT code", "known_error": "On alloys and other crystals with few anions or none in our tests, it missed measured formation enthalpies by 0.05 eV per atom and volumes by 1.5% on average. Its competing phases and elements may have used one too. Put on one zero, their energies agreed within 0.13 meV per atom in nine of ten, but about one magnetic run in fifty ended in another state."}, "notes": ["A learned potential took the relaxation's first steps, and DFT finished it. No distortion of lower symmetry was looked for, except any that an order of spins or orbitals brings, so the crystal may be unstable against one.", "The values with spin–orbit coupling rest on a further run, with no atom moved. All the others leave it out. In our tests on ThN and ThTe, the coupling raised the formation energy by 0.01 eV per atom in our DFT code, but by 0.06 and 0.03 in VASP.", "The hull is built from a list of measured and predicted phases of these elements, in the same method. Most of those were relaxed by a learned potential and then loosely by DFT, which in a few left the potential's cell as it was.", "In our tests the cohesive energies of 22 transition metals missed by 0.4 eV per atom on average, and a compound carries its elements' errors in proportion.", "In our tests the cohesive energies of Th to Cm missed by up to 1 eV per atom.", "The states at the Fermi level are averaged over about 0.1 eV.", "The formation energy is relative to fcc Th, fcc Rh and diamond Si.", "Thorium has no stable isotope, so this crystal is radioactive."], "values": {"formation_energy_eV_per_atom": -1.143, "energy_above_hull_meV_per_atom": 0, "cohesive_energy_eV_per_atom": 6.37, "band_gap_eV": 0.0, "states_at_fermi_level_per_eV_per_atom": 0.54, "unenhanced_sommerfeld_coefficient_mJ_per_K2_per_mol_of_atoms": 1.28, "density_g_per_cm3": 9.62, "volume_Å3_per_atom": 17.05, "magnetic_order": "none", "formation_energy_with_spin_orbit_eV_per_atom": -1.147, "band_gap_with_spin_orbit_eV": 0.0, "states_at_fermi_level_with_spin_orbit_per_eV_per_atom": 0.54, "dimensions_of_bonding": 3, "is_polar": false, "nearest_neighbours_Å": {"Rh–Si": 2.43, "Th–Si": 3.16}, "neighbours": {"Th": "8 Si at 3.16 Å and 8 Rh at 3.26 Å", "Rh": "4 Si at 2.43 Å, 4 Rh at 2.90 Å and 4 Th at 3.26 Å", "Si": "4 Rh at 2.43 Å, 1 Si at 2.47 Å and 4 Th at 3.16 Å"}, "lowest_mixture_of_other_formulas": [{"formula": "Th3Rh4Si4", "space_group": "Immm", "share_of_atoms": 0.44, "formation_energy_eV_per_atom": -1.124, "structure_is_by_analogy": true}, {"formula": "ThRh6Si4", "space_group": "P-6m2", "share_of_atoms": 0.293, "formation_energy_eV_per_atom": -1.057, "structure_is_from": "Alexandria"}, {"formula": "Th2Rh3Si5", "space_group": "Ibam", "share_of_atoms": 0.267, "formation_energy_eV_per_atom": -1.036, "structure_is_by_analogy": true}], "energy_above_that_mixture_meV_per_atom": -62}, "structure": {"cell": {"a": 4.107, "c": 10.109}, "sites": [["Th", "2a", 0, 0, 0], ["Rh", "4d", 0, 0.5, 0.25], ["Si", "4e", 0, 0, 0.3779]], "relaxed_in": "r²SCAN", "before_relaxation": {"source": "a calculated one from the Materials Project", "space_group": "I4/mmm", "cell": {"a": 4.108, "c": 10.109}, "sites": [["Th", "2a", 0, 0, 0], ["Rh", "4d", 0, 0.5, 0.25], ["Si", "4e", 0, 0, 0.3782]]}}, "measured": ["Measured at an unlisted temperature: a = 4.089 Å and c = 10.018 Å (Shelton et al., Solid State Communications 52, 797, 1984; COD 1539349). The relaxed volume is 1.8% larger. Only the cell is compared, since that entry's coordinates are uncertain."], "notes_on_the_results": {"notes": ["Another structure of this formula, one built by analogy with a form of ThIr₂Si₂, in space group P4/nmm, lies 14 meV per atom above the crystal.", "The relaxed crystal is itself among the listed phases, one from the Materials Project, and the Materials Project or the COD lists a sample in its space group.", "No lower state came from starting with parallel or opposed spins."]}, "run_times": {"relaxation_and_ground_state": ["Our DFT code, r²SCAN single point, 12 runs: from 2 s (5 atoms, 392 k-points, light settings) to 19 s (5 atoms, 400 k-points, spin-polarised, light settings) on 4 vCPUs, summing to 1.7 min.", "Our DFT code, r²SCAN relaxation (5 atoms, 512 k-points, 5 steps): 8 s on 4 vCPUs (Intel Xeon 6975P-C).", "Our DFT code, r²SCAN single point with band energies (5 atoms, 512 k-points, bands at 284 k-points): 10 s on 4 vCPUs (AMD EPYC 9R45).", "Our DFT code, r²SCAN single point with density of states (5 atoms, 243 k-points, 1,944-point k-mesh for the density of states): 8 s on 4 vCPUs (Intel Xeon 6975P-C).", "Our DFT code, r²SCAN+SOC single point with density of states (5 atoms, 243 k-points, 1,944-point k-mesh for the density of states): 70 s on 4 vCPUs (AMD EPYC 7R43).", "Together these used 13 vCPU-minutes."]}}